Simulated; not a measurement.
{"formula": "BaSrCoWO6", "space_group": "R3m", "property": "relaxed structure and formation energy", "method": {"name": "r²SCAN+U (U = 2.3 eV on Co and 3 eV on W)", "program": "dft", "known_error": "On oxides and halides with a U in our tests, it missed measured formation enthalpies by 0.03 eV per atom and volumes by 1% on average. Its competing phases and elements may have used any of our builds. Put on one zero, their energies agreed within 0.13 meV per atom in nine of ten, but about one magnetic run in fifty ended in another state."}, "notes": ["A learned potential took the relaxation's first steps, and DFT finished it. No distortion of lower symmetry was looked for, except any that an order of spins or orbitals brings, so the crystal may be unstable against one.", "The values with spin–orbit coupling rest on a further run, with no atom moved and the spins started along c. All the others leave it out.", "The hull is built from a list of measured and predicted phases of these elements, in the same method. Most of those were relaxed by a learned potential and then loosely by DFT, which in a few left the potential's cell as it was.", "The energies of the metals with a U, and of O₂, F₂ and Cl₂, each have a shift that is fitted to measured formation enthalpies.", "A label such as O1 counts that element's sites, in the structure's order.", "The formation energy is relative to bcc Ba, fcc Sr (ferromagnetic in r²SCAN, unlike the real metal; the moments lower that metal by about 8 meV per Sr atom), Co's fitted energy, W's fitted energy and O₂'s fitted energy.", "Our list of phases has no other structure of this formula, so none was compared.", "Its gap is called direct or indirect in the zone of the magnetic cell, which is twice as large as the crystal's primitive cell and folds its bands.", "The formation energy isn't corrected for spin–orbit coupling.", "In our tests on oxides, the gap in r²SCAN with a U missed measured ones by 0.5 eV on average, and was about as often too wide as too narrow.", "r²SCAN+U can choose the wrong magnetic order, or give one to a crystal that really has none.", "With a U, an order of the d orbitals can distort a crystal far more than it really does."], "caution": "Some of these results are doubtful; see the notes after them.", "values": {"formation_energy_eV_per_atom": -2.619, "energy_above_hull_meV_per_atom": 12, "band_gap_eV": 2.54, "gap_is_direct": false, "least_direct_gap_eV": 2.8, "density_g_per_cm3": 7.21, "volume_Å3_per_atom": 12.98, "magnetic_order": "antiferromagnetic", "kind_of_order_is_decided_in_this_method": true, "net_moment_μB_per_formula_unit": 0.0, "band_gap_with_spin_orbit_eV": 2.53, "dimensions_of_bonding": 3, "is_polar": false, "nearest_neighbours_Å": {"W–O": 1.92, "Co–O": 2.1, "Sr–O": 2.83, "Ba–O": 2.84}, "neighbours": {"Ba": "12 O (9 at 2.84 and 3 at 2.85 Å) [BaO₁₂ cuboctahedron]", "Sr": "12 O (3 at 2.83, 6 at 2.84 and 3 at 2.86 Å) [SrO₁₂ cuboctahedron]", "Co": "6 O at 2.10 Å [CoO₆ octahedron]", "W": "6 O at 1.92 Å [WO₆ octahedron]", "O1": "1 W at 1.92 Å, 1 Co at 2.10 Å (W–O–Co 180°), 2 Sr at 2.83 and 2.86 Å and 2 Ba at 2.84 Å", "O2": "1 W at 1.92 Å, 1 Co at 2.10 Å (W–O–Co 180°), 2 Ba at 2.84 and 2.85 Å and 2 Sr at 2.84 Å"}, "shortest_distances_of_other_pairs_Å": {"Sr–W": 3.47, "Sr–Co": 3.47, "Ba–Co": 3.48, "Ba–W": 3.48}, "lowest_mixture_of_other_formulas": [{"formula": "Ba2CoWO6", "space_group": "Fm-3m", "share_of_atoms": 0.5, "formation_energy_eV_per_atom": -2.629, "structure_is_from": "the Materials Project"}, {"formula": "Sr2CoWO6", "space_group": "P2_1/c", "share_of_atoms": 0.5, "formation_energy_eV_per_atom": -2.633, "structure_is_from": "the Materials Project"}], "energy_above_that_mixture_meV_per_atom": 12}, "structure": {"cell": {"a": 5.68, "c": 13.939}, "sites": [["Ba", "3a", 0, 0, 0], ["Sr", "3a", 0, 0, 0.4983], ["Co", "3a", 0, 0, 0.7494], ["W", "3a", 0, 0, 0.2495], ["O", "9b", 0.1591, 0.8409, 0.3295], ["O", "9b", 0.1741, 0.8259, 0.8365]], "relaxed_in": "r²SCAN+U (U = 2.3 eV on Co and 3 eV on W)", "before_relaxation": {"source": "a calculated one from the Materials Project", "space_group": "F-43m", "cell": {"a": 8.147}, "sites": [["Ba", "4a", 0, 0, 0], ["Sr", "4b", 0.5, 0.5, 0.5], ["Co", "4c", 0.25, 0.25, 0.25], ["W", "4d", 0.75, 0.75, 0.75], ["O", "24g", 0.51, 0.25, 0.25]]}}, "notes_on_the_results": {"notes": ["The crystal's structure is within 0.1 Å of space group F-43m.", "The crystal's relaxation began in space group F-43m with 10 atoms in the primitive cell, and didn't keep that symmetry.", "Through its 12 O, Ba shares faces with 6 Sr, 4 Co and 4 W, and corners with 12 Ba. Through its 12 O, Sr shares faces with 6 Ba, 4 Co and 4 W, and corners with 12 Sr. Through its 6 O, Co shares faces with 4 Ba and 4 Sr, and corners with 6 W. Through its 6 O, W shares faces with 4 Ba and 4 Sr, and corners with 6 Co.", "Occupations of the d shells' natural orbitals, out of 1 for each spin, with U = 2.3 eV on Co and 3 eV on W: Co, majority 1.00, 0.99 × 4 and minority 0.98 × 2, 0.11 × 2, 0.05; W, 0.39 × 2, 0.36 × 2, 0.35 in both spins.", "The electrons with a U may settle in several states, and this is the lowest that a search found in this cell. The orbitals with a U have less symmetry than the starting structure, and the atoms were free to follow."]}, "run_times": {"relaxation_and_ground_state": ["r²SCAN+U single point, 3 runs (10 atoms, 4×4×4 k-mesh, spin-polarised): 12 to 20 s each on 4 vCPUs (AMD EPYC), summing to 50 s.", "r²SCAN+U search for the lowest filling of the orbitals, 3 runs (spin-polarised, light settings): from 21 s (20 atoms, 15 k-points) to 1.7 min (10 atoms, 3×3×3 k-mesh) on 4 vCPUs (AMD EPYC), summing to 3.1 min.", "r²SCAN+U single point, 13 runs: from 7 s (10 atoms, 4×4×4 k-mesh, light settings) to 23 s (20 atoms, 24 k-points, spin-polarised, light settings) on 4 vCPUs (AMD EPYC), summing to 3.4 min.", "r²SCAN+U relaxation, 3 runs (10 atoms, 4×4×4 k-mesh, spin-polarised): from 23 s (6 steps) to 1.8 min (10 steps) on 4 vCPUs (AMD EPYC), summing to 2.8 min.", "r²SCAN+U relaxation, 3 runs (spin-polarised): from 10 s (10 atoms, 7×7×7 k-mesh, 2 steps) to 57 s (20 atoms, 200 k-points, 4 steps) on 16 vCPUs (AMD EPYC), summing to 79 s.", "r²SCAN+U single point with band energies, 3 runs (20 atoms, 200 k-points, spin-polarised): from 43 s (bands at 17 k-points) to 61 s (bands at 61 k-points) on 16 vCPUs (AMD EPYC), summing to 2.6 min.", "r²SCAN+U single point with band energies (20 atoms, 24 k-points, bands at 11 k-points, spin-polarised): 32 s on 4 vCPUs (AMD EPYC).", "r²SCAN+U+SOC single point with band energies (20 atoms, 24 k-points, bands at 11 k-points): 25 s on 16 vCPUs (AMD EPYC).", "Together these used 1.9 vCPU-hours."]}}